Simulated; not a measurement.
{"formula": "BaCu5AgP2", "space_group": "P4/mmm", "property": "surface energy and work function", "of": {"face": "(0 0 1)", "termination": "half a plane of Ba, with P at 1.86 Å beneath it as cut"}, "method": {"name": "r²SCAN on a slab", "program": "dft", "known_error": "In our r²SCAN tests, work functions were 0.2 eV too low on average and up to 0.7 (37 faces of 16 crystals), and five elements' mean surface energies within 21% of measurement; compounds' are untested."}, "notes": ["The surface stress is rough: in our test on one face of a metal, it went from 0.8 to 1.9 N/m with the mesh and the thickness.", "The cut leaves half of one plane on each side, and a face that ends in a whole plane can have very different values.", "The cut breaks 23.5 Ba–P (3.46 Å) bonds per nm², for the two new faces together.", "The slab is bare and stoichiometric. A learned potential (PET-OMat) chose its cut and starting positions, from which r²SCAN relaxed it. A reconstruction may have been missed, and no other thickness was tried."], "caution": "Some of these results are doubtful; see the notes after them.", "structure": {"cell": {"a": 4.126, "c": 8.867}, "sites": [["Ba", "1a", 0, 0, 0], ["Cu", "1d", 0.5, 0.5, 0.5], ["Cu", "4i", 0, 0.5, 0.3185], ["Ag", "1b", 0, 0, 0.5], ["P", "2h", 0.5, 0.5, 0.2098]], "relaxed_in": "r²SCAN", "starting_structure": "a calculated one from the Materials Project", "slab": {"atoms": 36, "thickness_A": 17.7, "surface_cell": {"a": 5.83, "b": 5.83, "gamma": 90.0}}}, "values": {"surface_energy_J_per_m2": 0.64, "work_function_eV": 1.25, "tensile_surface_stress_averaged_over_directions_N_per_m": -0.8, "outer_atoms_move_out_from_slab_middle_A": {"Ba": -0.56}}, "ground_state": {"method": "r²SCAN", "program": "dft", "energy_above_hull_meV_per_atom": 17, "magnetic_order": "none"}, "notes_on_the_results": {"notes": ["Those differ slightly, which adds to the error of any difference between the runs, and can by itself fail a check.", "A work function as low as this is doubtful, and the real one is probably higher."]}, "run_times": {"this_property": ["The learned potential PET-OMat, first guess at the structure, which DFT may not use (9 atoms): 10 s on 4 vCPUs (AMD EPYC).", "The learned potential PET-OMat, screening and relaxations of candidate slabs, 3 runs (at most 112 atoms): from 34 s (1 face) to 4.3 min (13 faces) on 16 vCPUs, summing to 6.6 min.", "r²SCAN relaxation in a fixed cell, 3 runs (cell with vacuum): from 42 s (36 atoms, 49 k-points, 4 steps) to 1.8 min (27 atoms, 36 k-points, 5 steps) on 16 vCPUs (Intel Xeon), summing to 4.0 min.", "r²SCAN single point (36 atoms, 100 k-points, cell with vacuum): 2.7 min on 16 vCPUs (Intel Xeon).", "r²SCAN single point, 5 runs: from 30 s (9 atoms, 1,568 k-points) to 1.9 min (27 atoms, 98 k-points, cell with vacuum) on 16 vCPUs (Intel Xeon), summing to 5.4 min.", "Together these used 5.0 vCPU-hours.", "These runs were for 3 cuts of its faces together."]}}